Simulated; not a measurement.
{"material": "amorphous SiO₂/largely crystalline HfO₂ with an oxide layer of Pa", "family": "dipole layers between amorphous silica and largely crystalline hafnia", "design": {"dopant": "Pa", "codopant": null, "share": 50}, "added_cations_1e14_per_cm2": {"Pa": 7.26}, "method": "Learned potentials made this structure. NEP89 quenched the two films, and PET-MAD relaxed them, and then, with every mass set to 25 u, melted the middle of the stack at 5000 K, held it at 3200 K for 4.5 ps, cooled it to 1400 K in 9 ps and then to 100 K, and relaxed it. r²SCAN at 500 eV (PAW, Γ point, dipole correction) then relaxed it for up to 12 steps, towards 0.12 eV/Å. Atoms tagged 0 stayed where the potentials put them, and those tagged 2 moved as one body. The undoped stacks' and crystalline oxides' values were calculated beforehand in the DFT code, with the same PAW files. A threshold shift is the vacuum step of a blank, which is the same stack with a layer of HfO₂, less this stack's.", "check_against_measurements": "This method missed its check: for six elements, differences between mean shifts were 0.32 V off, where 0.25 was allowed and predicting no change gives 0.44. That supports a large change's direction, and not its size. The other quantities are unchecked. No measured shift was compared for Pa.", "limits": "There is no silicon channel, gate metal or fixed charge, and the layer was put at the interface by hand. The potentials have no explicit long-range electrostatics. PET-MAD's energies favour large dipoles more than r²SCAN's do, so it probably exaggerates differences between layers. The slab's free faces can set its gap. The melt's height is fixed by an assumed volume for each oxide, which the added thickness mostly repeats.", "note": "This is one small glass. Its step scatters from glass to glass by 0.6 to 1.2 V, depending on the layer, so only the mean of many is a prediction. A state's shares are as the DFT code divides it among the atoms, and another division would give other shares.", "zero_of_the_shifts": "The blank only adds HfO₂ to HfO₂, which should shift nothing, yet its vacuum step lies 0.26 ± 0.05 V from that of the stack with no layer, for an unknown cause. So the zero of these shifts is unsure by about that much, and those from the blank were mostly more negative than the measured ones.", "threshold_shift_of_all_cells_V": {"mean": -0.263, "standard_error": 0.056, "cells": 127, "mean_from_the_stack_with_no_layer": 0.001}, "r2SCAN": {"vacuum_step_hafnia_less_silica_eV": -1.795, "slab_gap_eV": 2.965, "highest_filled_state_shares": {"O": 0.92, "Si": 0.02, "Hf": 0.0, "Pa": 0.06}, "lowest_empty_state_shares": {"O": 0.14, "Si": 0.0, "Hf": 0.01, "Pa": 0.85}, "threshold_shift_V": 0.378, "largest_force_left_eV_per_angstrom": 0.12, "dopants": {"Pa": {"effective_coordination_number": 5.58, "oxygen_bond_angstrom": 2.19, "share_of_its_oxygens_on_Si": 0.46, "share_of_its_oxygens_on_Hf": 0.46}}, "Si_O_Si_bridges": 41, "oxygens_on_one_Si": 16, "O_O_bonds": 0}, "structure_from_the_learned_potentials": {"cell_angstrom": [10.5, 10.5, 30.0], "elements": "O O O O O O Si O O O O O Si Si O O Si O O Si O O Si Si O O O Si O Si Si O O O O O Si O O O Si O O Si Si Si O Si Si Si Si Si O O Si Si O O O O O Si O O Si O O O O O O O Hf O Hf Hf O Hf Hf Hf O Hf O O O O O O O Hf Hf O Hf Hf O O O O Hf O O O Hf O O O O Hf O O O O O Hf O O O Hf Hf Hf O Hf O O O Hf Hf O O O O O O O O O O Hf Hf O O O Hf O O O O O O O O O Pa O Pa O Pa O O O Pa O Pa O O Pa O O Pa O Pa O", "tags": "1101110100001111010000111111010101100110101000101111100111111001100000012111212122221221212121112122112121121112211121111222212211221222212111221111111111111111111111111111", "positions_angstrom": [[0.076, 6.687, 15.524], [6.979, 9.967, 15.261], [5.738, 10.232, 6.392], [4.885, 7.531, 17.62], [1.858, 7.325, 17.622], [4.938, 1.909, 10.047], [6.43, 6.566, 7.62], [0.054, 4.992, 11.1], [1.25, 0.537, 7.505], [0.655, 1.933, 5.384], [3.642, 8.702, 6.83], [6.142, 5.999, 9.142], [4.74, 1.476, 16.364], [2.714, 7.146, 10.175], [10.047, 1.374, 9.199], [2.86, 4.023, 18.794], [0.728, 7.141, 8.021], [2.289, 1.963, 9.461], [9.621, 7.134, 5.474], [8.644, 1.46, 8.359], [10.139, 5.967, 7.778], [3.02, 0.403, 5.712], [2.803, 2.825, 13.187], [7.257, 9.408, 11.79], [7.272, 8.082, 10.796], [6.222, 8.974, 12.996], [1.67, 5.888, 12.997], [1.597, 4.982, 11.612], [0.461, 9.756, 5.279], [6.721, 6.522, 10.648], [0.999, 1.764, 8.541], [2.577, 5.56, 10.462], [2.16, 6.698, 7.368], [7.966, 5.56, 11.11], [6.227, 1.024, 13.529], [4.944, 6.432, 6.906], [1.363, 0.512, 5.888], [7.572, 2.25, 9.317], [6.762, 0.164, 10.85], [7.773, 0.113, 8.133], [3.631, 1.055, 9.662], [8.379, 9.39, 5.962], [3.407, 6.471, 19.477], [7.14, 9.61, 7.02], [4.124, 10.233, 6.769], [3.674, 7.267, 7.541], [8.751, 0.938, 16.887], [10.28, 2.947, 6.369], [9.324, 5.596, 11.985], [5.421, 10.07, 14.132], [2.773, 10.345, 12.358], [6.514, 1.724, 10.443], [4.418, 3.063, 13.299], [0.056, 8.493, 7.425], [9.87, 8.713, 5.973], [3.214, 3.988, 17.199], [9.919, 2.07, 14.498], [1.238, 7.548, 9.533], [2.491, 1.278, 13.007], [8.685, 8.745, 17.444], [4.014, 9.689, 13.156], [9.252, 5.818, 6.422], [8.962, 2.128, 6.907], [5.511, 6.348, 11.706], [5.974, 2.604, 13.153], [9.746, 4.379, 5.778], [3.961, 7.389, 9.136], [6.796, 8.162, 7.683], [7.65, 5.815, 6.827], [4.055, 0.388, 8.263], [0.745, 3.134, 7.685], [3.217, 10.483, 10.791], [5.134, 6.706, 23.191], [0.167, 9.548, 18.853], [5.097, 0.408, 19.466], [8.644, 5.62, 19.42], [5.133, 2.822, 24.664], [6.877, 8.337, 20.594], [3.383, 4.118, 24.294], [1.672, 0.372, 19.524], [1.634, 2.822, 24.666], [6.885, 9.369, 24.292], [10.384, 0.339, 22.906], [6.883, 2.868, 22.71], [5.281, 6.947, 20.995], [5.136, 8.074, 24.662], [5.133, 0.014, 24.716], [6.858, 3.602, 14.075], [3.382, 2.867, 22.709], [1.51, 5.679, 19.159], [3.384, 9.368, 24.292], [5.097, 9.44, 20.861], [6.881, 4.118, 24.294], [10.37, 3.084, 20.586], [8.569, 9.956, 12.628], [9.425, 4.818, 13.426], [3.384, 0.34, 22.902], [5.161, 1.764, 21.092], [8.632, 6.704, 23.192], [10.387, 8.118, 22.705], [6.685, 9.575, 18.881], [7.042, 4.468, 18.754], [10.384, 9.366, 24.293], [1.603, 4.275, 20.83], [3.385, 5.591, 22.905], [8.568, 4.269, 20.883], [8.638, 1.773, 20.973], [1.633, 6.704, 23.19], [4.659, 4.818, 17.237], [1.599, 1.719, 21.096], [6.07, 2.41, 16.324], [8.634, 8.073, 24.663], [8.633, 0.015, 24.721], [6.881, 3.055, 20.535], [5.075, 4.219, 20.424], [1.474, 6.947, 20.927], [10.385, 2.866, 22.712], [0.118, 8.255, 16.99], [10.384, 8.312, 20.559], [3.31, 3.1, 20.602], [7.271, 6.477, 16.1], [5.135, 1.455, 23.191], [3.385, 8.117, 22.707], [1.633, 5.264, 24.717], [5.133, 5.264, 24.718], [5.275, 5.773, 19.096], [1.634, 1.454, 23.194], [8.635, 2.823, 24.667], [10.198, 6.985, 18.906], [6.773, 1.643, 19.1], [8.63, 5.264, 24.72], [6.882, 5.59, 22.904], [8.653, 9.512, 20.582], [6.887, 8.119, 22.706], [1.633, 8.072, 24.661], [6.886, 0.342, 22.904], [1.635, 0.013, 24.719], [3.376, 8.168, 20.609], [10.383, 4.118, 24.296], [1.949, 3.453, 14.41], [3.277, 9.474, 19.008], [8.652, 6.974, 21.038], [8.636, 1.455, 23.195], [10.381, 5.59, 22.906], [6.649, 2.74, 11.691], [10.296, 4.46, 19.021], [1.37, 9.554, 12.585], [3.361, 1.527, 19.293], [2.567, 7.824, 14.728], [2.196, 3.523, 11.868], [3.054, 7.816, 11.599], [10.009, 9.214, 15.111], [8.763, 0.507, 14.587], [7.008, 6.977, 19.028], [4.303, 7.128, 13.291], [3.493, 2.496, 16.646], [3.297, 8.724, 16.717], [8.893, 4.249, 16.259], [1.63, 9.468, 20.953], [9.645, 7.158, 12.372], [0.632, 7.886, 13.653], [1.823, 4.695, 16.732], [8.679, 0.39, 18.804], [5.046, 8.621, 15.168], [5.014, 5.855, 14.566], [6.735, 8.388, 16.821], [4.401, 0.565, 15.091], [4.896, 0.237, 17.421], [0.163, 4.372, 15.13], [0.054, 1.644, 19.096], [6.721, 4.425, 16.001], [1.552, 9.737, 16.636]]}, "structure_after_r2SCAN": {"cell_angstrom": [10.5, 10.5, 30.0], "elements": "O O O O O O Si O O O O O Si Si O O Si O O Si O O Si Si O O O Si O Si Si O O O O O Si O O O Si O O Si Si Si O Si Si Si Si Si O O Si Si O O O O O Si O O Si O O O O O O O Hf O Hf Hf O Hf Hf Hf O Hf O O O O O O O Hf Hf O Hf Hf O O O O Hf O O O Hf O O O O Hf O O O O O Hf O O O Hf Hf Hf O Hf O O O Hf Hf O O O O O O O O O O Hf Hf O O O Hf O O O O O O O O O Pa O Pa O Pa O O O Pa O Pa O O Pa O O Pa O Pa O", "tags": "1101110100001111010000111111010101100110101000101111100111111001100000012111212122221221212121112122112121121112211121111222212211221222212111221111111111111111111111111111", "positions_angstrom": [[-0.119, 6.567, 15.41], [6.769, 9.843, 15.238], [5.738, 10.232, 6.392], [4.618, 7.401, 17.551], [1.607, 7.19, 17.537], [4.895, 1.821, 10.114], [6.43, 6.566, 7.62], [0.028, 4.828, 10.977], [1.25, 0.537, 7.505], [0.655, 1.933, 5.384], [3.642, 8.702, 6.83], [6.142, 5.999, 9.142], [4.489, 1.338, 16.296], [2.709, 7.076, 10.142], [10.044, 1.382, 9.201], [2.584, 3.82, 18.698], [0.728, 7.141, 8.021], [2.277, 1.935, 9.479], [9.621, 7.134, 5.474], [8.644, 1.46, 8.359], [10.139, 5.967, 7.778], [3.02, 0.403, 5.712], [2.669, 2.679, 13.12], [7.179, 9.308, 11.777], [7.259, 7.995, 10.792], [6.104, 8.826, 12.954], [1.596, 5.813, 12.867], [1.572, 4.887, 11.5], [0.461, 9.756, 5.279], [6.708, 6.444, 10.634], [0.999, 1.764, 8.541], [2.547, 5.478, 10.355], [2.16, 6.698, 7.368], [7.925, 5.427, 11.024], [6.12, 0.862, 13.473], [4.944, 6.432, 6.906], [1.363, 0.512, 5.888], [7.543, 2.209, 9.332], [6.731, 0.071, 10.833], [7.773, 0.113, 8.133], [3.592, 0.993, 9.666], [8.379, 9.39, 5.962], [3.121, 6.261, 19.383], [7.14, 9.61, 7.02], [4.124, 10.233, 6.769], [3.674, 7.267, 7.541], [8.533, 0.748, 16.834], [10.28, 2.947, 6.369], [9.301, 5.444, 11.858], [5.306, 9.955, 14.109], [2.662, 10.198, 12.283], [6.485, 1.64, 10.433], [4.295, 2.86, 13.274], [0.056, 8.493, 7.425], [9.87, 8.713, 5.973], [2.942, 3.809, 17.111], [9.754, 1.987, 14.563], [1.235, 7.527, 9.54], [2.325, 1.139, 12.914], [8.434, 8.614, 17.323], [3.913, 9.569, 13.104], [9.252, 5.818, 6.422], [8.962, 2.128, 6.907], [5.51, 6.274, 11.717], [5.861, 2.438, 13.116], [9.746, 4.379, 5.778], [3.961, 7.389, 9.136], [6.796, 8.162, 7.683], [7.65, 5.815, 6.827], [4.055, 0.388, 8.263], [0.745, 3.134, 7.685], [3.144, 10.364, 10.734], [4.842, 6.479, 23.079], [-0.179, 9.374, 18.812], [4.806, 0.202, 19.383], [8.361, 5.409, 19.291], [4.841, 2.595, 24.553], [6.595, 8.137, 20.514], [3.091, 3.891, 24.183], [1.395, 0.148, 19.386], [1.342, 2.595, 24.555], [6.593, 9.142, 24.18], [10.092, 0.112, 22.794], [6.591, 2.641, 22.598], [4.996, 6.726, 20.888], [4.844, 7.847, 24.55], [4.841, -0.213, 24.605], [6.74, 3.375, 14.101], [3.09, 2.64, 22.598], [1.235, 5.494, 19.011], [3.092, 9.141, 24.18], [4.82, 9.226, 20.778], [6.589, 3.891, 24.183], [10.116, 2.888, 20.479], [8.452, 9.83, 12.679], [9.356, 4.658, 13.294], [3.092, 0.113, 22.791], [4.87, 1.551, 20.987], [8.34, 6.477, 23.081], [10.095, 7.892, 22.594], [6.432, 9.407, 18.8], [6.74, 4.296, 18.628], [10.092, 9.139, 24.182], [1.324, 4.064, 20.732], [3.093, 5.364, 22.794], [8.274, 4.033, 20.74], [8.362, 1.525, 20.821], [1.341, 6.477, 23.078], [4.366, 4.656, 17.131], [1.317, 1.492, 20.981], [5.776, 2.309, 16.319], [8.342, 7.846, 24.552], [8.341, -0.212, 24.61], [6.566, 2.866, 20.423], [4.787, 4.009, 20.308], [1.175, 6.729, 20.805], [10.092, 2.639, 22.601], [-0.139, 8.096, 16.895], [10.092, 8.091, 20.459], [3.015, 2.885, 20.494], [7.096, 6.303, 16.287], [4.843, 1.228, 23.08], [3.093, 7.89, 22.596], [1.341, 5.037, 24.606], [4.841, 5.037, 24.607], [4.988, 5.597, 19.0], [1.341, 1.227, 23.082], [8.343, 2.596, 24.555], [9.904, 6.795, 18.759], [6.482, 1.453, 19.007], [8.338, 5.037, 24.609], [6.59, 5.363, 22.793], [8.358, 9.268, 20.515], [6.595, 7.892, 22.595], [1.341, 7.846, 24.549], [6.594, 0.115, 22.792], [1.342, -0.214, 24.608], [3.085, 7.958, 20.509], [10.09, 3.891, 24.184], [1.761, 3.312, 14.308], [3.04, 9.278, 18.936], [8.379, 6.728, 20.927], [8.344, 1.228, 23.084], [10.089, 5.363, 22.795], [6.611, 2.634, 11.705], [10.03, 4.271, 18.928], [1.286, 9.369, 12.519], [3.078, 1.324, 19.183], [2.409, 7.735, 14.709], [2.191, 3.442, 11.79], [3.071, 7.679, 11.591], [9.919, 9.116, 15.038], [8.606, 0.353, 14.625], [6.727, 6.811, 18.941], [4.324, 7.084, 13.261], [3.199, 2.316, 16.545], [3.048, 8.605, 16.655], [8.643, 4.111, 16.14], [1.353, 9.248, 20.831], [9.614, 7.005, 12.236], [0.531, 7.711, 13.586], [1.549, 4.526, 16.66], [8.413, 0.241, 18.797], [4.868, 8.484, 15.128], [5.034, 5.686, 14.504], [6.496, 8.218, 16.822], [4.238, 0.46, 14.99], [4.585, 0.069, 17.331], [-0.078, 4.128, 15.05], [-0.21, 1.46, 18.991], [6.461, 4.316, 15.923], [1.327, 9.649, 16.749]]}, "run_times": ["melt and quench of 2 cells with the learned potential PET-MAD, 64 runs (172 atoms): 2,159 to 5,336 s each on 4 vCPUs (AMD EPYC, Intel Xeon).", "r²SCAN relaxation, 128 runs (172 atoms): 265 to 5,356 s each on 16 vCPUs (AMD EPYC, Intel Xeon).", "HSE06 single point, 4 runs (172 atoms): 489 to 1,378 s each on 16 vCPUs (AMD EPYC, Intel Xeon)."]}